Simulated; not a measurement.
{"formula": "W3MoS8", "space_group": "P-6m2", "property": "barrier to an ion's migration", "of": {"ion": "S", "charge": -2, "mechanism": "vacancy", "path": "the easiest"}, "method": {"name": "a search for hops in the learned potential PET-MAD, which gave no path to be calculated in r²SCAN+rVV10", "program": "UPET 0.3.1 and ASE 3.30", "known_error": "For doubly charged ions in crystals without moments we have compared only four barriers with measurements, which plain r²SCAN missed by 0.1 to 0.3 eV, three of them too low."}, "notes": ["Within one search, any second potential only recalculates the energies, with no atom moved, and its figures aren't given here.", "The values leave out spin–orbit coupling."], "caution": "The crystal's structure or ground state is in some doubt; see the notes after the results.", "structure": {"cell": {"a": 3.171, "c": 24.954}, "sites": [["W", "1a", 0, 0, 0], ["W", "2h", "1/3", "2/3", 0.2503], ["Mo", "1b", 0, 0, 0.5], ["S", "2g", 0, 0, 0.1877], ["S", "2g", 0, 0, 0.3129], ["S", "2h", "1/3", "2/3", 0.0626], ["S", "2h", "1/3", "2/3", 0.4376]], "relaxed_in": "r²SCAN+rVV10", "starting_structure": "an ordered model of a disordered alloy, made by putting other elements into a structure from the Materials Project or the Crystallography Open Database and relaxing it with the learned potential PET-OMat"}, "values": {"barrier_eV": null}, "ground_state": {"method": "r²SCAN+rVV10", "program": "dft", "energy_above_hull_meV_per_atom": 0, "magnetic_order": "none"}, "notes_on_the_results": {"notes": ["No barrier is given, since in the learned potential PET-MAD the atoms round the vacancy rearrange too far for it to be followed from site to site. That rests on structures that the potential relaxed and DFT didn't.", "The remaining notes are on the crystal's structure and ground state.", "At its size, the gap in r²SCAN+rVV10 is typically 20 to 40% too narrow, by our tests, and can be under half the real one."]}, "run_times": {"this_property": ["The learned potential PET-MAD, relaxations and nudged elastic bands for a vacancy's hops, unfinished (107 atoms): 22 min on 16 vCPUs (Intel Xeon)."]}}